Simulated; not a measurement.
{"formula": "Hf6RuSi2", "space_group": "P-62m", "property": "electric field gradients and quadrupole couplings", "method": {"name": "r²SCAN", "program": "dft", "known_error": "In our tests on 74 crystals, 83 quadrupole couplings of various elements lay typically 10% from the measured ones, and within 25% four times in five, though small ones can be far off."}, "notes": ["The gradients are for atoms at rest. Vzz is the tensor's principal value of largest size. A coupling is the size of eQVzz/h, for the isotope's tabulated quadrupole moment Q (Stone, IAEA, INDC(NDS)-0833, 2021). A site's number counts its element's sites in the structure's order.", "Spin–orbit coupling is left out, which can move the gradients at and beside Hf. In our tests it moved some heavy elements' by next to nothing, and Bi's in Bi₂Se₃ by over half."], "caution": "Some of these results are doubtful; see the notes after them.", "values": {"sites": {"Hf1": {"Vzz_1e21_V_per_m2": 9.54, "asymmetry": 0.77, "Vzz_axis": "at right angles to c", "isotope": "177Hf", "quadrupole_coupling_size_MHz": 777, "highest_NQR_line_MHz": 156}, "Hf2": {"Vzz_1e21_V_per_m2": -4.78, "asymmetry": 0.62, "Vzz_axis": "along c", "isotope": "177Hf", "quadrupole_coupling_size_MHz": 389, "highest_NQR_line_MHz": 80.0}, "Ru": {"Vzz_1e21_V_per_m2": 16.8, "asymmetry": 0.0, "isotope": "101Ru", "quadrupole_coupling_size_MHz": 187, "highest_NQR_line_MHz": 56.0}, "Si": {"Vzz_1e21_V_per_m2": 2.66, "asymmetry": 0.0}}}, "structure": {"cell": {"a": 7.561, "c": 3.449}, "sites": [["Hf", "3f", 0.4082, 0, 0], ["Hf", "3g", 0.7397, 0, 0.5], ["Ru", "1a", 0, 0, 0], ["Si", "2d", "1/3", "2/3", 0.5]], "relaxed_in": "r²SCAN", "starting_structure": "a guess, made by putting other elements into a structure that a learned potential had relaxed, and scaling its cell"}, "ground_state": {"method": "r²SCAN", "program": "dft", "energy_above_hull_meV_per_atom": 161, "magnetic_order": "none"}, "notes_on_the_results": {"notes": ["At Ru and Si, a coarser mesh of k-points may change the gradient by up to a quarter, or by 0.04 × 10²¹ V/m² where it is small."]}, "run_times": {"this_property": ["r²SCAN single point with electric field gradients (9 atoms, 2,904 k-points): 31 s on 16 vCPUs (AMD EPYC).", "r²SCAN single point with electric field gradients (9 atoms, 1,458 k-points): 81 s on 4 vCPUs (AMD EPYC).", "Together these used 14 vCPU-minutes."]}}